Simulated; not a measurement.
{"formula": "Sc2VInC", "space_group": "P4/mmm", "property": "magnetocrystalline anisotropy and orbital moments", "method": {"name": "r²SCAN with spin–orbit coupling, in the projected form, by second variation, summed by tetrahedra", "program": "dft", "known_error": "On 20 ferromagnetic metals in our tests, given their measured structures and orders, it had the measured easy direction for 16 and the anisotropy constant within a factor of two for 10, but another order can reverse its sign. r²SCAN has no unique form for spins that can tilt. On 60 random magnets with small cells, in the DFT code but with smearing, older PAW data and coarser k-meshes, the spin–orbit part in its multicollinear form, which we trust less, differed from the projected form's by a median of 21%, and had the other sign for 6. In the projected form, second variation came within 10% of self-consistent runs for 56 of the 58 of those that had both."}, "notes": ["The anisotropy is for 0 K, and includes the dipolar energy. We haven't tested the orbital moments against measurements.", "The remaining notes are on the crystal's structure and ground state.", "r²SCAN can give a metal moments that are too large, or that the real one lacks, and can choose the wrong order."], "values": {"anisotropy_constant_MJ_per_m3": -0.071, "anisotropy_energy_meV_per_magnetic_atom": -0.038, "easy_plane_at_right_angles_to": "c", "direction_is_clear_of_the_k_point_error": true, "field_that_turns_it_out_of_the_plane_T": 0.71, "spin_magnetisation_T": 0.25, "orbital_moments_μB": {"spins along c": {"V": -0.024}, "spins along a": {"V": -0.026}}}, "structure": {"cell": {"a": 4.575, "c": 4.076}, "sites": [["Sc", "2e", 0, 0.5, 0.5], ["V", "1a", 0, 0, 0], ["In", "1c", 0.5, 0.5, 0], ["C", "1b", 0, 0, 0.5]], "relaxed_in": "r²SCAN", "starting_structure": "a calculated one from the Alexandria database"}, "ground_state": {"method": "r²SCAN", "program": "dft", "energy_above_hull_meV_per_atom": 46, "magnetic_order": "ferromagnetic"}, "notes_on_the_results": {"notes": ["Spin–orbit coupling is added to the collinear state by second variation. In r²SCAN the spin moments within atomic spheres are V 1.42, In −0.10, C −0.15 μB.", "The spins lie in the plane at right angles to c. Along c they cost 0.0380 meV per magnetic atom more, so K = −0.071 MJ/m³, to within about 0.004 from the k-points and how they are summed.", "In meV per magnetic atom, the energy along a less that along c is made of −0.0373 from spin–orbit coupling in second variation with smearing, +0.0000 from removing the smearing and −0.0008 from the dipolar fields between the atoms (without a sample's shape). Half the change in each element's spin–orbit energy is Sc −0.0059, V −0.0286, In −0.0018, C +0.0002. That splits what two elements cause together equally between them, and would add up to the first part if second order were exact.", "Orbital moments are means over a site's atoms, projected on orthogonalised (Löwdin) atomic orbitals, in second variation, and positive where parallel to the atom's spin.", "As a magnet it has no easy axis, and so no magnetic hardness.", "The dipolar part is summed over the spin density of the run without spin–orbit coupling. It leaves out each atom's field on itself, taking an atom to be all the points that lie nearest to it. With touching spheres as the atoms, it would be −0.0139 meV per magnetic atom, in place of −0.0008.", "In its projected form, r²SCAN sees the spin density only along the direction that is being tested, so a tilt of the spins away from that direction has no exchange field.", "The finest k-mesh has 3,456 points. The directions' energies are summed on it by tetrahedra, which have no smearing but converge more slowly with the k-mesh. The density, the spin and orbital moments and the elements' shares have a Gaussian smearing of 0.1 eV. The PAW data and the cutoff, of 429 eV, are the defaults of the DFT code."]}, "run_times": {"this_property": ["r²SCAN single point (5 atoms, 432 k-points, spin-polarised): 8 s on 4 vCPUs (Intel Xeon).", "NumPy and SciPy, dipolar sum over the spin density: 2 s on 4 vCPUs (Intel Xeon).", "r²SCAN single point with force-theorem magnetic anisotropy, continued from the converged state (5 atoms, 432 k-points, 3,456-point k-mesh for the non-self-consistent bands, spin-polarised): 52 s on 4 vCPUs (Intel Xeon).", "Together these used 4.1 vCPU-minutes."]}}